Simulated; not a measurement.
{"formula": "Li4In3RhO8", "space_group": "R-3m", "property": "refractive index and optical absorption", "method": {"name": "r²SCAN by independent particles, moved to HSE06's gap, without excitons, local fields, phonons or spin–orbit coupling", "program": "dft", "known_error": "In our tests on 54 crystals with direct gaps over 1.2 eV, it missed the refractive index measured below the gap by 3% on average, while Abbe numbers were about a quarter too high, and absorption near the edge was often only half the measured."}, "notes": ["If this gap lies between the filled and the empty d levels of Rh, excitations within that shell can absorb light far below it.", "The onsets share the error of HSE06's gap. In our tests on 13 compounds of Ru, Rh or Os without moments, to which it gave under 2.3 eV, HSE06's gap was always wider than the measured one, by 0.35 eV on average.", "Coordinates of k are in the reciprocal axes of the conventional cell.", "The remaining notes are on the crystal's structure and ground state.", "The gap of an oxide of Zn, Cd, In or tetravalent Sn in r²SCAN is often half the real one."], "values": {"refractive_index_at_long_wavelengths": 1.99, "electronic_permittivity": 3.96, "refractive_index_at_589_nm": 2.03, "refractive_index_at_589_nm_by_polarisation": {"across c": 2.06, "along c": 1.97}, "birefringence_at_long_wavelengths": 0.085, "birefringence_at_589_nm": 0.093, "abbe_number": 32, "onset_of_direct_absorption_at_1_per_μm_eV": 4.12, "onset_above_band_gap_eV": 0.43, "onset_of_direct_absorption_at_10_per_μm_eV": 5.59, "direct_absorption_at_589_nm_per_μm": 0, "efficiency_of_an_ideal_solar_cell_0.5_μm_thick_by_direct_absorption_percent": 0.1}, "structure": {"cell": {"a": 6.264, "c": 14.813}, "sites": [["Li", "3a", 0, 0, 0], ["Li", "9e", 0.5, 0, 0], ["In", "9d", 0.5, 0, 0.5], ["Rh", "3b", 0, 0, 0.5], ["O", "6c", 0, 0, 0.2474], ["O", "18h", 0.1609, 0.8391, 0.579]], "relaxed_in": "r²SCAN", "starting_structure": "a calculated one, made by putting other elements into a structure from the Materials Project or the Crystallography Open Database and relaxing it with the learned potential PET-OMat"}, "ground_state": {"method": "r²SCAN", "program": "dft", "energy_above_hull_meV_per_atom": 26, "magnetic_order": "none"}, "notes_on_the_results": {"notes": ["Every transition is moved up by 1.52 eV, which makes the least direct gap 3.70 eV, as in HSE06. That is also its band gap. The calculated cell is nearly 4 copies of a smaller one, whose bands it folds together, so the least direct gap here may be an indirect gap of that smaller cell.", "The transition across r²SCAN's least direct gap, at the zone-boundary point k = (0, 0.5, 1) in this cell's folded zone, is forbidden or nearly so: its Kane energy 2|p|²/m is under 0.01 eV. The first transition at that point whose mean Kane energy is 1 eV or more lies 2.47 eV higher.", "Direct absorption that is under 1 per μm, but can still matter in a thick piece, begins at the least direct gap of 3.70 eV.", "The polarisations' onsets lie close together: their spread, from where one reaches 1 per μm to where all do, is 0.06 eV.", "Up to 11 eV, the mean ε₂, smoothed by 0.1 eV, has peaks of 0.28 at 4.3 eV and 7.7 at 6.6 eV."]}, "run_times": {"this_property": ["HSE06 single point (16 atoms, 4×4×4 k-mesh): 7 s on 16 vCPUs (AMD EPYC).", "r²SCAN single point with independent-particle optics (16 atoms, 98 k-points, 104 bands, k·p interpolation between the k-points): 23 s on 4 vCPUs (AMD EPYC).", "r²SCAN single point with independent-particle optics (16 atoms, 98 k-points, 1 k-point for the optics, 27 empty bands): 6 s on 4 vCPUs (AMD EPYC).", "Together these used 3.8 vCPU-minutes."]}}